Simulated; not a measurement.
{"formula": "FrCr5S8", "space_group": "C2/m", "property": "relaxed structure and formation energy", "method": {"name": "r²SCAN", "program": "dft", "known_error": "On compounds other than oxides and halides in our tests, it missed measured formation enthalpies by 0.06 eV per atom and volumes by 1.6% on average."}, "notes": ["DFT took every step of the relaxation. No distortion of lower symmetry was looked for, except any that an order of spins or orbitals brings, so the crystal may be unstable against one.", "The values with spin–orbit coupling rest on a further run, with no atom moved and the spins started along c. All the others leave it out.", "The hull is built from a list of measured and predicted phases of these elements, in the same method. Most of those were relaxed by a learned potential and then loosely by DFT, which in a few left the potential's cell as it was.", "A label such as Cr1 counts that element's sites, in the structure's order.", "Nearly all the compounds of Fr from which the hull is built are copies of like elements' compounds, so a missing competing phase is likelier than usual.", "Francium has no stable isotope, so this crystal is radioactive.", "Its gap is called direct or indirect in the zone of the magnetic cell, which is twice as large as the crystal's primitive cell and folds its bands.", "r²SCAN can choose the wrong magnetic order, or give one to a crystal that really has none."], "caution": "Some of these results are doubtful; see the notes after them.", "values": {"formation_energy_eV_per_atom": -1.136, "energy_above_hull_meV_per_atom": 0, "band_gap_eV": 1.3, "gap_is_direct": true, "least_direct_gap_eV": 1.3, "density_g_per_cm3": 4.5, "volume_Å3_per_atom": 19.51, "magnetic_order": "antiferromagnetic", "kind_of_order_is_decided_in_this_method": true, "net_moment_μB_per_formula_unit": 0.0, "formation_energy_with_spin_orbit_eV_per_atom": -1.137, "band_gap_with_spin_orbit_eV": 1.29, "dimensions_of_bonding": 3, "is_polar": false, "nearest_neighbours_Å": {"Cr–S": 2.36, "Fr–S": 3.52}, "neighbours": {"Fr": "10 S (4 at 3.52, 4 at 3.64 and 2 at 3.72 Å) and 2 Fr at 3.53 Å", "Cr1": "6 S at 2.41 Å [CrS₆ octahedron, angles 86 to 94°]", "Cr2 and Cr3": "6 S at 2.36 to 2.52 Å and 1 Cr at 2.96 Å [CrS₆ octahedron, angles 86 to 97°]", "S1": "4 Cr (1 at 2.38, 2 at 2.41 and 1 at 2.48 Å) and 1 Fr at 3.72 Å", "S2": "5 Cr (1 at 2.44 and 4 at 2.52 Å)", "S3 and S4": "3 Cr at 2.36 to 2.41 Å and 2 Fr at 3.52 to 3.64 Å"}, "lowest_mixture_of_other_formulas": [{"formula": "FrCr3S5", "space_group": "C2/m", "share_of_atoms": 0.643, "formation_energy_eV_per_atom": -1.148, "structure_is_by_analogy": true}, {"formula": "Cr2S3", "space_group": "R-3", "share_of_atoms": 0.357, "formation_energy_eV_per_atom": -1.044, "structure_is_from": "the Materials Project"}], "energy_above_that_mixture_meV_per_atom": -26}, "structure": {"cell": {"a": 18.101, "b": 3.53, "c": 8.863, "beta": 105.32}, "sites": [["Fr", "2a", 0, 0, 0], ["Cr", "2d", 0, 0.5, 0.5], ["Cr", "4i", 0.1622, 0, 0.4862], ["Cr", "4i", 0.2058, 0, 0.8327], ["S", "4i", 0.0763, 0, 0.6488], ["S", "4i", 0.2593, 0, 0.3399], ["S", "4i", 0.3264, 0, 0.0179], ["S", "4i", 0.4099, 0, 0.6569]], "relaxed_in": "r²SCAN", "before_relaxation": {"source": "a guess, made by putting other elements into another crystal's structure, with its cell estimated from like compounds, by learned potentials and a fit to DFT's volumes", "space_group": "C2/m", "cell": {"a": 18.123, "b": 3.528, "c": 8.865, "beta": 104.87}, "sites": [["Fr", "2a", 0, 0, 0], ["Cr", "2d", 0, 0.5, 0.5], ["Cr", "4i", 0.1598, 0, 0.4788], ["Cr", "4i", 0.205, 0, 0.8352], ["S", "4i", 0.0767, 0, 0.6484], ["S", "4i", 0.2614, 0, 0.3429], ["S", "4i", 0.327, 0, 0.0148], ["S", "4i", 0.4118, 0, 0.6627]]}}, "notes_on_the_results": {"notes": ["Through its 6 S, Cr1 shares edges with 6 Cr, and corners with 4 Cr (Cr–S–Cr 132°). Through its 6 S, Cr2 shares a face with 1 Cr, edges with 6 Cr, and corners with 4 Cr (Cr–S–Cr 131 to 132°). Through its 6 S, Cr3 shares a face with 1 Cr, edges with 4 Cr, and corners with 6 Cr (Cr–S–Cr 131 to 132°). That count leaves out Fr.", "The formation energy is relative to bcc Fr (a calculated form, as the solid has never been made), antiferromagnetic bcc Cr and orthorhombic S₈.", "Another structure of this formula, one built by analogy with a form of CsCr₅S₈, in space group C2/m too but with its atoms arranged differently, lies 51 meV per atom above the crystal.", "The relaxed crystal is itself among the listed phases, one built by analogy with a form of CsCr₅S₈.", "Without a U, the gap in r²SCAN of a compound with moments on an open d shell can be several times too narrow."]}, "run_times": {"relaxation_and_ground_state": ["r²SCAN single point, 14 runs (14 atoms): from 30 s (40 k-points, light settings) to 1.8 min (40 k-points, spin-polarised, light settings) on 4 vCPUs (Intel Xeon), summing to 16 min.", "r²SCAN single point, 24 runs (spin-polarised): from 18 s (14 atoms, 80 k-points, light settings) to 84 s (28 atoms, 75 k-points) on 16 vCPUs (Intel Xeon), summing to 15 min.", "r²SCAN relaxation, 3 runs (40 k-points, spin-polarised): from 43 s (14 atoms, 5 steps) to 1.9 min (28 atoms, 5 steps) on 16 vCPUs (Intel Xeon), summing to 3.8 min.", "r²SCAN single point with band energies, 3 runs (28 atoms, spin-polarised): from 30 s (12 k-points, bands at 10 k-points) to 81 s (75 k-points, bands at 35 k-points) on 16 vCPUs (Intel Xeon), summing to 2.8 min.", "r²SCAN+SOC single point with band energies (28 atoms, 12 k-points, bands at 10 k-points): 4.0 min on 16 vCPUs (Intel Xeon).", "Together these used 7.9 vCPU-hours."]}}